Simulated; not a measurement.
{"material": "amorphous SiO₂/largely crystalline HfO₂ with an oxide layer of 50% Dy and 50% Pr", "family": "dipole layers between amorphous silica and largely crystalline hafnia", "design": {"dopant": "Pr", "codopant": "Dy", "share": 50}, "added_cations_1e14_per_cm2": {"Dy": 3.63, "Pr": 3.63}, "method": "Learned potentials made this structure. NEP89 quenched the two films, and PET-MAD relaxed them, and then, with every mass set to 25 u, melted the middle of the stack at 5000 K, held it at 3200 K for 4.5 ps, cooled it to 1400 K in 9 ps and then to 100 K, and relaxed it. r²SCAN in our DFT code at 500 eV (PAW, Γ point, dipole correction) then relaxed it for up to 12 steps, towards 0.12 eV/Å. Atoms tagged 0 stayed where the potentials put them, and those tagged 2 moved as one body. The undoped stacks' and crystalline oxides' values were calculated beforehand in our DFT code, with the same PAW files. A threshold shift is the vacuum step of a blank, which is the same stack with a layer of HfO₂, less this stack's. The learned potential is poor for open 4f shells, so it melted Y in place of Dy, and only the DFT relaxation tells the two apart. There Dy is trivalent, with its 4f electrons held in the core, so their levels are left out of the gap. The learned potential is poor for open 4f shells, so it melted La in place of Pr, and only the DFT relaxation tells the two apart. There Pr is trivalent, with its 4f electrons held in the core, so their levels are left out of the gap.", "check_against_measurements": "This method missed its check: for six elements, differences between mean shifts were 0.32 V off, where 0.25 was allowed and predicting no change gives 0.44. That supports a large change's direction, and not its size. The other quantities are unchecked. Measured with Dy alone, in other stacks: about −0.25 V from a 1 nm cap, of which an unknown share reached the interface (Van Elshocht et al., Journal of Vacuum Science and Technology B 27, 209, 2009). No measured shift was compared for Pr.", "limits": "There is no silicon channel, gate metal or fixed charge, and the layer was put at the interface by hand. The potentials have no explicit long-range electrostatics. PET-MAD's energies favour large dipoles more than r²SCAN's do, so it probably exaggerates differences between layers. The slab's free faces can set its gap. The melt's height is fixed by an assumed volume for each oxide, which the added thickness mostly repeats.", "note": "This is one small glass. Its step scatters from glass to glass by 0.6 to 1.2 V, depending on the layer, so only the mean of many is a prediction. A state's shares are as our DFT code divides it among the atoms, and another division would give other shares.", "caution": "Some of these results are doubtful; see the notes after them.", "zero_of_the_shifts": "The blank only adds HfO₂ to HfO₂, which should shift nothing, yet its vacuum step lies 0.26 ± 0.05 V from that of the stack with no layer, for an unknown cause. So the zero of these shifts is unsure by about that much, and those from the blank were mostly more negative than the measured ones.", "threshold_shift_of_all_cells_V": {"mean": -0.549, "standard_error": 0.068, "cells": 128, "mean_from_the_stack_with_no_layer": -0.284}, "r2SCAN": {"vacuum_step_hafnia_less_silica_eV": -1.928, "slab_gap_eV": 4.316, "highest_filled_state_shares": {"Si": 0.0, "O": 0.95, "Hf": 0.01, "Pr": 0.02, "Dy": 0.01}, "lowest_empty_state_shares": {"Si": 0.0, "O": 0.39, "Hf": 0.61, "Pr": 0.0, "Dy": 0.0}, "threshold_shift_V": -0.474, "largest_force_left_eV_per_angstrom": 0.157, "dopants": {"Dy": {"effective_coordination_number": 4.87, "oxygen_bond_angstrom": 2.244, "share_of_its_oxygens_on_Si": 0.61, "share_of_its_oxygens_on_Hf": 0.39}, "Pr": {"effective_coordination_number": 5.74, "oxygen_bond_angstrom": 2.407, "share_of_its_oxygens_on_Si": 0.29, "share_of_its_oxygens_on_Hf": 0.67}}, "Si_O_Si_bridges": 42, "oxygens_on_one_Si": 12, "O_O_bonds": 0}, "structure_from_the_learned_potentials": {"cell_angstrom": [10.5, 10.5, 29.0], "elements": "Si O O O O O Si Si Si O O Si O O O O Si O Si O O Si Si O O O Si O O Si O O Si Si O Si O Si O O Si Si Si O O O O O Si O O O O O O O O O Si O O O Si O Si O Si O O O Si O Hf Hf Hf O O O O O O O O O O O O Hf Hf Hf O O Hf Hf Hf O Hf Hf O Hf Hf O O O O O Hf O O O Hf Hf O Hf O O O Hf O Hf O O O O O O O O Hf O O O O O O Hf Hf Hf O Hf O O O O O Pr O Dy O O O Pr Pr O Pr O O Dy Dy O Dy O O O", "tags": "11100010111010010101100000010100011110001100100101010010101101101001010122221122211221111112112221212121112211112111221221111222221221212221112211111111111111111111", "positions_angstrom": [[9.41, 6.644, 10.953], [9.034, 5.585, 9.733], [4.196, 0.092, 9.56], [1.648, 9.165, 5.443], [3.771, 7.743, 5.065], [7.476, 1.032, 5.706], [1.86, 2.449, 12.529], [8.667, 5.42, 8.119], [6.091, 3.859, 13.96], [0.626, 0.12, 14.647], [5.549, 6.708, 11.038], [5.131, 8.196, 5.852], [10.428, 6.124, 12.064], [7.151, 5.95, 7.999], [3.136, 3.356, 7.008], [3.675, 5.991, 13.014], [9.757, 3.975, 6.097], [8.043, 6.928, 11.868], [4.71, 3.02, 6.98], [6.415, 1.343, 10.27], [1.948, 4.165, 9.294], [0.182, 9.459, 6.059], [2.316, 7.725, 5.761], [6.136, 0.165, 7.728], [9.752, 8.157, 5.722], [8.655, 4.036, 7.285], [6.038, 0.501, 6.169], [1.829, 9.539, 10.458], [9.465, 2.635, 5.292], [2.642, 3.792, 10.698], [4.958, 1.707, 6.042], [1.26, 6.576, 5.342], [10.224, 6.617, 5.907], [3.437, 9.365, 10.346], [0.226, 7.299, 14.914], [5.475, 1.077, 9.019], [5.972, 4.779, 12.637], [5.891, 5.716, 7.01], [1.317, 1.88, 8.31], [0.708, 3.971, 6.814], [4.58, 8.952, 13.349], [4.766, 5.555, 11.857], [0.189, 0.71, 8.469], [9.818, 6.382, 7.478], [5.832, 7.848, 13.271], [0.458, 9.828, 7.635], [9.933, 0.17, 5.343], [5.164, 10.401, 13.734], [9.016, 1.282, 6.06], [2.738, 2.195, 11.137], [6.062, 6.858, 5.836], [10.218, 0.273, 9.944], [9.345, 1.273, 7.68], [4.539, 5.926, 7.902], [3.602, 7.889, 9.664], [2.402, 7.455, 7.372], [10.012, 8.047, 10.306], [9.585, 5.311, 5.169], [10.255, 0.407, 13.333], [4.01, 4.611, 10.795], [4.741, 8.423, 7.423], [3.908, 9.164, 11.89], [0.235, 9.436, 10.735], [5.104, 2.772, 8.525], [6.615, 7.701, 11.782], [5.697, 9.625, 5.346], [1.774, 3.389, 7.879], [8.678, 0.801, 13.585], [5.662, 4.224, 6.411], [6.104, 2.27, 13.639], [3.788, 7.325, 8.178], [6.817, 9.184, 11.29], [4.464, 4.566, 23.495], [7.964, 9.819, 23.513], [6.214, 1.902, 22.398], [7.964, 0.787, 22.121], [2.663, 7.371, 20.208], [0.939, 10.178, 18.123], [6.216, 8.524, 23.882], [4.465, 3.313, 21.91], [7.968, 8.568, 21.928], [8.356, 7.649, 18.205], [9.642, 1.347, 16.552], [6.212, 5.714, 23.928], [6.211, 0.468, 23.934], [2.858, 0.872, 16.502], [9.817, 9.946, 20.037], [2.739, 6.104, 18.326], [4.311, 8.673, 19.792], [4.405, 6.313, 14.963], [6.361, 4.702, 19.776], [4.464, 0.786, 22.113], [9.878, 6.185, 18.454], [1.005, 3.604, 19.778], [4.464, 9.82, 23.51], [0.964, 0.787, 22.114], [0.964, 4.568, 23.5], [7.952, 3.519, 19.858], [4.467, 8.566, 21.927], [6.191, 1.187, 18.356], [7.963, 4.566, 23.499], [2.623, 2.319, 13.925], [2.714, 0.47, 23.931], [7.919, 2.455, 18.179], [4.76, 10.302, 18.706], [2.7, 4.729, 19.986], [2.716, 7.156, 22.407], [9.711, 3.274, 23.874], [9.712, 2.165, 20.222], [0.991, 7.518, 18.109], [4.473, 3.686, 19.747], [0.983, 8.799, 19.756], [9.717, 8.527, 23.884], [8.155, 8.749, 19.816], [1.009, 4.911, 18.101], [1.036, 2.206, 18.308], [7.965, 6.042, 22.115], [9.714, 1.905, 22.402], [6.197, 6.567, 15.705], [9.716, 7.157, 22.408], [2.716, 5.715, 23.928], [2.702, 2.199, 20.252], [7.755, 10.39, 18.686], [9.804, 7.388, 20.267], [6.233, 2.136, 20.248], [2.716, 3.275, 23.866], [0.96, 3.314, 21.916], [9.715, 0.47, 23.935], [2.714, 1.903, 22.397], [7.964, 3.314, 21.913], [2.837, 6.228, 16.116], [9.714, 5.715, 23.928], [0.966, 6.039, 22.114], [2.656, 9.934, 20.002], [0.965, 8.565, 21.926], [9.713, 0.929, 18.555], [0.964, 9.821, 23.509], [6.215, 7.157, 22.407], [6.213, 3.272, 23.867], [2.795, 0.919, 18.573], [6.233, 7.868, 20.124], [9.621, 4.707, 19.832], [4.466, 6.039, 22.11], [2.714, 8.527, 23.88], [1.704, 4.064, 12.06], [6.315, 6.331, 17.973], [6.175, 1.243, 16.346], [4.403, 1.525, 15.056], [4.815, 4.175, 14.921], [0.138, 4.351, 14.765], [8.644, 5.366, 17.14], [8.726, 6.026, 14.976], [1.016, 2.514, 15.877], [4.173, 7.624, 18.117], [1.526, 8.841, 15.935], [3.628, 8.327, 14.51], [4.376, 4.97, 18.138], [7.95, 1.982, 15.426], [1.28, 5.771, 13.638], [0.427, 1.731, 12.598], [6.805, 0.615, 12.189], [4.397, 2.311, 18.289], [7.535, 4.032, 14.683], [10.353, 9.664, 12.294]]}, "structure_after_r2SCAN": {"cell_angstrom": [10.5, 10.5, 29.0], "elements": "Si O O O O O Si Si Si O O Si O O O O Si O Si O O Si Si O O O Si O O Si O O Si Si O Si O Si O O Si Si Si O O O O O Si O O O O O O O O O Si O O O Si O Si O Si O O O Si O Hf Hf Hf O O O O O O O O O O O O Hf Hf Hf O O Hf Hf Hf O Hf Hf O Hf Hf O O O O O Hf O O O Hf Hf O Hf O O O Hf O Hf O O O O O O O O Hf O O O O O O Hf Hf Hf O Hf O O O O O Pr O Dy O O O Pr Pr O Pr O O Dy Dy O Dy O O O", "tags": "11100010111010010101100000010100011110001100100101010010101101101001010122221122211221111112112221212121112211112111221221111222221221212221112211111111111111111111", "positions_angstrom": [[9.678, 6.54, 10.925], [9.136, 5.538, 9.724], [4.265, 0.114, 9.484], [1.648, 9.165, 5.443], [3.771, 7.743, 5.065], [7.476, 1.032, 5.706], [2.5, 2.431, 12.19], [8.667, 5.42, 8.119], [6.71, 4.038, 13.331], [1.277, 0.116, 14.317], [5.923, 6.932, 10.673], [5.131, 8.196, 5.852], [10.615, 6.012, 12.12], [7.151, 5.95, 7.999], [3.136, 3.356, 7.008], [4.156, 6.131, 12.696], [9.757, 3.975, 6.097], [8.338, 6.968, 11.834], [4.71, 3.02, 6.98], [6.548, 1.378, 10.18], [1.962, 4.266, 9.218], [0.182, 9.459, 6.059], [2.316, 7.725, 5.761], [6.136, 0.165, 7.728], [9.752, 8.157, 5.722], [8.655, 4.036, 7.285], [6.038, 0.501, 6.169], [1.956, 9.619, 10.431], [9.465, 2.635, 5.292], [2.958, 3.973, 10.446], [4.958, 1.707, 6.042], [1.26, 6.576, 5.342], [10.224, 6.617, 5.907], [3.556, 9.406, 10.293], [0.767, 7.233, 14.755], [5.528, 1.109, 9.001], [6.319, 4.797, 11.965], [5.891, 5.716, 7.01], [1.317, 1.88, 8.31], [0.708, 3.971, 6.814], [5.053, 9.161, 13.123], [5.118, 5.738, 11.426], [0.189, 0.71, 8.469], [9.818, 6.382, 7.478], [6.204, 7.969, 12.961], [0.458, 9.828, 7.635], [9.933, 0.17, 5.343], [5.808, 10.549, 13.391], [9.016, 1.282, 6.06], [3.295, 2.392, 10.745], [6.062, 6.858, 5.836], [10.23, 0.198, 9.931], [9.345, 1.273, 7.68], [4.539, 5.926, 7.902], [3.636, 7.892, 9.672], [2.402, 7.455, 7.372], [10.313, 7.92, 10.267], [9.585, 5.311, 5.169], [10.8, 0.486, 13.1], [4.188, 4.97, 10.369], [4.741, 8.423, 7.423], [4.137, 9.302, 11.804], [0.38, 9.38, 10.678], [5.104, 2.772, 8.525], [6.995, 7.835, 11.5], [5.697, 9.625, 5.346], [1.774, 3.389, 7.879], [9.361, 1.174, 13.398], [5.662, 4.224, 6.411], [6.761, 2.449, 13.146], [3.788, 7.325, 8.178], [7.351, 9.281, 11.029], [5.306, 4.699, 22.94], [8.806, 9.952, 22.958], [7.055, 2.035, 21.843], [8.806, 0.92, 21.566], [3.496, 7.473, 19.675], [1.732, 10.246, 17.606], [7.057, 8.657, 23.327], [5.307, 3.446, 21.355], [8.809, 8.701, 21.373], [9.189, 7.815, 17.606], [10.373, 1.4, 16.147], [7.053, 5.846, 23.373], [7.052, 0.6, 23.379], [3.726, 0.864, 16.048], [10.648, 10.039, 19.558], [3.526, 6.183, 17.813], [5.142, 8.774, 19.226], [5.045, 6.454, 14.547], [7.157, 4.853, 19.263], [5.306, 0.919, 21.558], [10.637, 6.263, 17.79], [1.805, 3.723, 19.226], [5.305, 9.953, 22.955], [1.805, 0.92, 21.559], [1.805, 4.7, 22.946], [8.757, 3.689, 19.314], [5.308, 8.698, 21.372], [7.061, 1.331, 17.792], [8.804, 4.699, 22.944], [3.359, 2.29, 13.521], [3.555, 0.603, 23.376], [8.717, 2.667, 17.626], [5.647, 10.423, 18.216], [3.513, 4.832, 19.442], [3.557, 7.289, 21.852], [10.552, 3.407, 23.319], [10.532, 2.318, 19.687], [1.806, 7.593, 17.601], [5.296, 3.794, 19.188], [1.798, 8.874, 19.228], [10.558, 8.659, 23.329], [8.988, 8.855, 19.256], [1.8, 4.997, 17.572], [1.893, 2.264, 17.831], [8.806, 6.174, 21.56], [10.555, 2.038, 21.847], [6.872, 6.771, 15.238], [10.557, 7.29, 21.854], [3.557, 5.848, 23.373], [3.586, 2.323, 19.716], [8.596, 10.542, 18.209], [10.616, 7.482, 19.685], [7.062, 2.28, 19.691], [3.557, 3.407, 23.311], [1.801, 3.447, 21.361], [10.557, 0.602, 23.38], [3.556, 2.036, 21.842], [8.805, 3.447, 21.358], [3.419, 6.237, 15.613], [10.555, 5.847, 23.373], [1.807, 6.172, 21.559], [3.488, 10.016, 19.457], [1.806, 8.698, 21.372], [10.547, 1.008, 18.086], [1.806, 9.954, 22.954], [7.056, 7.29, 21.852], [7.054, 3.405, 23.312], [3.682, 1.004, 18.079], [7.068, 7.965, 19.553], [10.419, 4.854, 19.246], [5.307, 6.172, 21.555], [3.556, 8.66, 23.326], [2.161, 4.071, 11.908], [7.116, 6.47, 17.499], [7.122, 1.535, 15.818], [5.256, 1.758, 14.703], [5.537, 4.36, 14.427], [0.662, 4.053, 14.544], [9.24, 5.445, 16.62], [9.108, 6.43, 14.367], [1.827, 2.282, 15.446], [4.943, 7.739, 17.545], [2.205, 8.857, 15.571], [4.23, 8.515, 14.354], [5.182, 5.079, 17.575], [8.899, 2.624, 15.136], [1.752, 5.613, 13.616], [1.157, 1.56, 12.185], [7.498, 0.738, 11.921], [5.237, 2.426, 17.703], [8.178, 4.401, 13.892], [10.493, 9.63, 12.236]]}, "notes_on_the_results": {"known_limit": "Where our DFT code holds a lanthanide's 4f shell in the core, it uses pslibrary's PAW files with an added f projector. That projector was set by agreement with VASP, so a repeat in VASP isn't wholly independent. "}, "run_times": ["melt and quench of 2 cells with the learned potential PET-MAD, 64 runs (164 atoms): 3,172 to 6,674 s each on 4 vCPUs (AMD EPYC, Intel Xeon).", "r²SCAN relaxation in our DFT code, 128 runs (164 atoms): 151 to 1,107 s each on 16 vCPUs (AMD EPYC, Intel Xeon).", "HSE06 single point in our DFT code, 4 runs (164 atoms): 592 to 872 s each on 16 vCPUs (AMD EPYC, Intel Xeon)."]}